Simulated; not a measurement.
{"formula": "Ni2TiIn", "space_group": "Fm-3m", "property": "Raman spectrum", "method": {"name": "harmonic modes at Γ, from force constants by perturbation theory in r²SCAN", "program": "The DFT code, with our own scripts for the modes and their symmetries", "known_error": "In our tests on 8 metals, half of 23 measured Raman lines were met within 2.1%, but three were 13 to 15% off."}, "notes": ["The lines' areas aren't calculated.", "The k-points can move a metal's low modes far: in our tests a denser mesh raised one by half in one metal, and made a large imaginary one real in another."], "caution": "Some of these results are doubtful; see the notes after them.", "values": {"lines_allowed_by_symmetry": 1, "strongest_line_cm-1": 112, "strongest_line_percent_of_area": null, "strongest_line_efficiency_1e-9_per_cm_per_sr": null, "total_efficiency_1e-9_per_cm_per_sr": null, "lines": [{"frequency_cm-1": 112, "symmetry": "T2g", "kinetic_energy_and_motion": "Ni 100%"}], "optical_modes_by_where_symmetry_allows_them": {"Raman": "T2g", "infrared": "2T1u"}}, "structure": {"cell": {"a": 6.067}, "sites": [["Ni", "8c", 0.25, 0.25, 0.25], ["Ti", "4a", 0, 0, 0], ["In", "4b", 0.5, 0.5, 0.5]], "relaxed_in": "r²SCAN", "starting_structure": "a calculated one from the Materials Project"}, "ground_state": {"method": "r²SCAN", "program": "dft", "energy_above_hull_meV_per_atom": 22, "magnetic_order": "none"}, "notes_on_the_results": {"notes": ["In r²SCAN the crystal has no gap, so any laser would be in resonance.", "A separate calculation of its harmonic spectrum, by frozen waves, found no imaginary mode at its own wavevectors.", "The remaining notes are on the crystal's structure and ground state.", "Learned potentials relaxed some other structures of this formula and put them higher, and DFT didn't calculate them, so one may still be lower."]}, "run_times": {"this_property": ["r²SCAN DFPT Γ-point phonons with their ground state (4 atoms, 15×15×15 k-mesh): 1.8 min on 16 vCPUs (AMD EPYC)."]}}